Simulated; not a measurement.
{"formula": "Pd5Au2", "space_group": "C2/c", "property": "magnetic ground state among collinear orders", "method": {"name": "r²SCAN", "program": "dft", "known_error": "On metals with no moment on V to Ni or in an f shell in our tests, it told rightly whether a magnet has a net moment or is an antiferromagnet in 4 of 7, gave moments to 7 of 18 that have no magnetic order, and made weak magnets' moments several times too large. Its competing phases and elements may have used any of our builds. Put on one zero, their energies agreed within 0.13 meV per atom in nine of ten, but about one magnetic run in fifty ended in another state."}, "notes": ["The moments are spins alone, and a site's is that within a sphere whose radius is about 0.4 of its atom's shortest bond.", "A label such as Pd1 counts that element's sites, in the structure's order.", "The values with spin–orbit coupling rest on a further run, with no atom moved and the spins started along c. All the others leave it out."], "caution": "Some of these results are doubtful; see the notes after them.", "structure": {"cell": {"a": 12.549, "b": 4.837, "c": 7.258, "beta": 91.91}, "sites": [["Pd", "4e", 0, 0.1644, 0.25], ["Pd", "8f", 0.1452, 0.1657, 0.965], ["Pd", "8f", 0.2151, 0.3328, 0.3195], ["Au", "8f", 0.0731, 0.3323, 0.6061]], "relaxed_in": "r²SCAN", "starting_structure": "a calculated one from the Alexandria database"}, "values": {"magnetic_order": "ferromagnetic", "kind_of_order_is_decided_in_this_method": true, "net_moment_μB_per_formula_unit": 1.28, "magnetisation_T": 0.14, "site_moments_μB": {"Pd1": 0.2, "Pd2": 0.26, "Pd3": 0.28}, "spin_polarisation_at_fermi_level_percent": -67, "with_spin_orbit": {"sizes_of_spin_moments_μB": {"Pd": 0.23}, "net_spin_moment_μB_per_formula_unit": 1.13}, "without_it_on_the_same_k_points": {"sizes_of_spin_moments_μB": {"Pd": 0.26}, "net_spin_moment_μB_per_formula_unit": 1.29}, "list_of_orders": [{"order": "parallel spins", "energy_meV_per_magnetic_atom": 0}, {"order": "no moments", "energy_meV_per_magnetic_atom": 6.6}]}, "ground_state": {"method": "r²SCAN", "program": "dft", "energy_above_hull_meV_per_atom": 39}, "notes_on_the_results": {"notes": ["By their coarse meshes of k-points, the list's energies can be several meV off.", "The polarisation is averaged over about 0.1 eV, and is negative since it favours the minority spin.", "DFT often gives a metal weak moments that the real one lacks, so this one's may not be real.", "This is the lowest state found from seven collinear starts. The list's distances and energies, per Pd, are from rougher runs with fewer k-points, on the structure relaxed from parallel spins. With the two compared states relaxed and with the full k-points, the best other state lies 6.8 meV per Pd higher."]}}